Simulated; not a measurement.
{"formula": "YCo4Ge", "space_group": "Cmmm", "property": "magnetic ground state among collinear orders", "method": {"name": "r²SCAN", "program": "dft", "known_error": "On metals of V to Ni other than oxides and halides in our tests, it told rightly whether a magnet has a net moment or is an antiferromagnet in 82 of 96, made strong magnets' net moments 14% too large on average, and gave moments to 13 of 22 that have no magnetic order. Its competing phases and elements may have used any of our builds. Put on one zero, their energies agreed within 0.13 meV per atom in nine of ten, but about one magnetic run in fifty ended in another state."}, "notes": ["The moments are spins alone, and a site's is that within a sphere whose radius is about 0.4 of its atom's shortest bond.", "A label such as Co1 counts that element's sites, in the structure's order.", "r²SCAN puts the magnetic metals Cr, Fe and Co too low in energy beside many of their compounds, so one that has been made can seem unstable, most of all where that element is among its competing phases.", "Plain r²SCAN's moments in the antiferromagnetic metals that we tested were about right where the measured ones are large, but 1 to 2 μB too high where those are about 2 μB or less. Plain r²SCAN also gives moments, small or large, to many metals that have no magnetic order."], "caution": "Some of these results are doubtful; see the notes after them.", "structure": {"cell": {"a": 4.893, "b": 8.897, "c": 3.987}, "sites": [["Y", "2a", 0, 0, 0], ["Co", "4f", 0.25, 0.25, 0.5], ["Co", "4i", 0, 0.3145, 0], ["Ge", "2c", 0.5, 0, 0.5]], "relaxed_in": "r²SCAN", "starting_structure": "a calculated one from the Alexandria database"}, "values": {"magnetic_order": "antiferromagnetic", "kind_of_order_is_decided_in_this_method": true, "net_moment_μB_per_formula_unit": 0.0, "site_moments_μB": {"Co1": [1.91, -1.91], "Co2": [1.82, -1.82]}, "list_of_orders": [{"order": "the ground state's order (spins opposed in none of the Co1–Co2 pairs at 2.42 Å, none of the Co2–Co2 pairs at 2.69 Å and all at 3.31 Å)", "energy_meV_per_magnetic_atom": -30}, {"order": "parallel spins", "energy_meV_per_magnetic_atom": 0}, {"order": "spins opposed in half of the Co1–Co2 pairs at 2.42 Å, all of the Co2–Co2 pairs at 2.69 Å and all at 3.31 Å", "energy_meV_per_magnetic_atom": 139}, {"order": "spins opposed in all of the Co1–Co2 pairs at 2.42 Å, none of the Co2–Co2 pairs at 2.69 Å and none at 3.31 Å (0.6 to 1.6 μB on Co)", "energy_meV_per_magnetic_atom": 226}]}, "ground_state": {"method": "r²SCAN", "program": "dft", "energy_above_hull_meV_per_atom": 95}, "notes_on_the_results": {"notes": ["By their coarse meshes of k-points, the list's energies can be several meV off.", "Spins are parallel out to 2.70 Å, and opposed in all of the Co2–Co2 pairs at 3.30 Å and in none of the Co1–Co1 pairs at 3.99 Å.", "This is the lowest state found from 17 collinear starts. The list's distances and energies, per Co, are from rougher runs with fewer k-points, on the structure relaxed from parallel spins. With the two compared states relaxed and with the full k-points, this state lies 32 meV per Co below parallel spins. The list leaves out further states, from +139 up."]}}